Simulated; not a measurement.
{"formula": "CsNa3Li12Ge4O16", "space_group": "I4/m", "property": "electronic permittivity and Born charges", "method": {"name": "HSE06 perturbation theory, with the ions held, on the structure from r²SCAN", "program": "dft", "known_error": "In our tests of HSE06 on 19 crystals without moments, the electronic permittivity was typically 2% from the measured one, and at worst 35% too low."}, "notes": ["The indices and the reflectance, at normal incidence, hold well below the gap and above the vibrations, and the polarisability is by Clausius and Mossotti's relation. A single permittivity is a mean over directions, and the single index and the reflectance follow from the mean electronic permittivity. The principal indices are listed lowest first, and the birefringence is their spread.", "Tensors have x along a and y in the plane of a and b, and a Born tensor is that of the atom at its site's listed position, with a row for each direction of the field. An element's sites are numbered in the structure's order.", "The structure's stability wasn't tested in HSE06.", "The remaining notes are on the crystal's structure and ground state.", "The gap in r²SCAN is typically 20 to 30% too narrow, by our tests."], "structure": {"cell": {"a": 11.141, "c": 6.472}, "sites": [["Cs", "2a", 0, 0, 0], ["Na", "2b", 0, 0, 0.5], ["Na", "4d", 0, 0.5, 0.25], ["Li", "8h", 0.0787, 0.284, 0], ["Li", "16i", 0.1013, 0.7662, 0.2547], ["Ge", "8h", 0.2184, 0.5812, 0], ["O", "8h", 0.096, 0.6798, 0], ["O", "8h", 0.1617, 0.4321, 0], ["O", "16i", 0.0894, 0.1938, 0.2748]], "relaxed_in": "r²SCAN", "starting_structure": "a calculated one from the Materials Project"}, "values": {"electronic_permittivity": 2.72, "refractive_index": 1.65, "principal_refractive_indices": [1.648, 1.648, 1.648], "birefringence": 0.001, "reflectance_below_the_gap": 0.06, "electronic_polarisability_Å3_per_formula_unit": 34.9, "electronic_permittivity_tensor": [[2.71, 0, 0], [0, 2.71, 0], [0, 0, 2.72]], "born_charges_e": [{"site": "Cs", "mean": 1.49, "tensor": [[1.47, -0.08, 0], [0.08, 1.47, 0], [0, 0, 1.53]]}, {"site": "Na1", "mean": 1.18, "tensor": [[1.22, -0.04, 0], [0.04, 1.22, 0], [0, 0, 1.08]]}, {"site": "Na2", "mean": 1.08, "tensor": [[1.07, 0.02, 0], [-0.02, 1.07, 0], [0, 0, 1.1]]}, {"site": "Li1", "mean": 1.09, "tensor": [[1.11, 0.06, 0], [0.03, 1.03, 0], [0, 0, 1.14]]}, {"site": "Li2", "mean": 0.99, "tensor": [[1.0, 0.07, -0.15], [0.07, 1.0, 0.08], [-0.07, 0.08, 0.95]]}, {"site": "Ge", "mean": 2.76, "tensor": [[2.71, 0.05, 0], [-0.04, 2.74, 0], [0, 0, 2.83]]}, {"site": "O1", "mean": -1.75, "tensor": [[-1.95, 0.37, 0], [0.45, -1.73, 0], [0, 0, -1.55]]}, {"site": "O2", "mean": -1.71, "tensor": [[-1.57, -0.35, 0], [-0.25, -2.09, 0], [0, 0, -1.48]]}, {"site": "O3", "mean": -1.78, "tensor": [[-1.56, 0.1, 0.03], [0.06, -1.78, -0.35], [-0.01, -0.39, -2.02]]}]}, "ground_state": {"method": "r²SCAN", "program": "dft", "energy_above_hull_meV_per_atom": 1, "magnetic_order": "none"}, "run_times": {"this_property": ["HSE06 single point (36 atoms, 3×3×3 k-mesh): 22 s on 16 vCPUs (Intel Xeon).", "HSE06 DFPT permittivity and Born charges with their ground state (36 atoms, 3×3×3 k-mesh, further k-points of its own for the field's response): 99 s on 32 vCPUs (Intel Xeon).", "Together these used 59 vCPU-minutes."]}}